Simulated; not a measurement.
{"formula": "Rh2MnSn", "space_group": "Fm-3m", "property": "surface energy and work function", "of": {"face": "(1 1 1)", "termination": "half a plane of Mn, with Rh at 0.90 Å beneath it as cut"}, "method": {"name": "r²SCAN on a slab", "program": "dft", "known_error": "In our r²SCAN tests on four faces of Fe and Ni, work functions were 0.25 to 1.0 eV too low, and Fe's mean surface energy matched measurement; other magnets' are untested."}, "notes": ["The slab was started in the crystal's magnetic order, and no other was tried at the face.", "The surface stress is rough: in our test on one face of a metal, it went from 0.8 to 1.9 N/m with the mesh and the thickness.", "The moments are sizes, for each element's outermost atoms, however deep those lie. Each is within a sphere whose radius is about 0.4 of its atom's shortest bond, so a change in that bond at the face changes the value by that alone.", "The cut leaves half of one plane on each side, and a face that ends in a whole plane can have very different values.", "The cut breaks 23.6 Rh–Mn (2.71 Å), 17.7 Mn–Sn (3.13 Å), 17.7 Rh–Rh (3.13 Å) and 11.8 Rh–Sn (2.71 Å) bonds per nm², for the two new faces together.", "The slab is bare and stoichiometric. A learned potential (PET-OMat) chose its cut and starting positions, from which r²SCAN relaxed it. A reconstruction may have been missed, and no other thickness was tried.", "The values leave out spin–orbit coupling.", "The remaining notes are on the crystal's structure and ground state.", "r²SCAN can give a metal moments that are too large, or that the real one lacks, and can choose the wrong order."], "values": {"surface_energy_J_per_m2": 1.8, "work_function_eV": 3.96, "tensile_surface_stress_averaged_over_directions_N_per_m": 1.0, "outer_atoms_move_out_from_slab_middle_A": {"Mn": -0.17}, "moment_within_spheres_of_topmost_atoms_μB": {"Mn": 4.19, "Rh": 0.16}, "their_moment_within_spheres_in_the_crystal_μB": {"Mn": 4.01, "Rh": 0.52}}, "structure": {"cell": {"a": 6.253}, "sites": [["Rh", "8c", 0.25, 0.25, 0.25], ["Mn", "4a", 0, 0, 0], ["Sn", "4b", 0.5, 0.5, 0.5]], "relaxed_in": "r²SCAN", "starting_structure": "a measured one from the Crystallography Open Database", "slab": {"atoms": 24, "thickness_A": 10.8, "surface_cell": {"a": 4.42, "b": 7.66, "gamma": 90.0}}}, "ground_state": {"method": "r²SCAN", "program": "dft", "energy_above_hull_meV_per_atom": 0, "magnetic_order": "ferromagnetic"}, "notes_on_the_results": {"notes": ["Another cut of this face gives 1.87 J/m², as the mean of its two sides."]}, "run_times": {"this_property": ["The learned potential PET-OMat, first guess at the structure, which DFT may not use (4 atoms): 7 s on 4 vCPUs (AMD EPYC).", "The learned potential PET-OMat, screening and relaxations of candidate slabs, 3 runs (at most 96 atoms): from 22 s (1 face) to 57 s (8 faces) on 16 vCPUs (AMD EPYC), summing to 1.7 min.", "r²SCAN relaxation in a fixed cell, 5 runs (spin-polarised, cell with vacuum): from 24 s (12 atoms, 81 k-points, 4 steps) to 90 s (32 atoms, 36 k-points, 4 steps) on 16 vCPUs (AMD EPYC), summing to 4.1 min.", "r²SCAN single point, 7 runs (spin-polarised): from 25 s (12 atoms, 169 k-points, cell with vacuum) to 96 s (32 atoms, 81 k-points, cell with vacuum) on 16 vCPUs (AMD EPYC), summing to 7.0 min.", "r²SCAN single point, 3 runs (4 atoms, spin-polarised): from 65 s (3,042 k-points) to 2.1 min (3,510 k-points) on 4 vCPUs (AMD EPYC), summing to 4.4 min.", "Together these used 3.7 vCPU-hours.", "These runs were for 5 cuts of its faces together."]}}